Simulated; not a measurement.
{"formula": "Sc2MgHfP4", "space_group": "P2/m", "property": "optical response and colour of a metal", "method": {"name": "r²SCAN", "program": "dft", "known_error": "In our tests on 21 metals, its reflectance near 633 nm missed the measured one by 4 percentage points in the median, but by 19 to 28 in copper, TiN and AuAl₂, and in an earlier test by 38 in VN."}, "notes": ["The spectrum is that of independent particles, without local fields or spin–orbit coupling. The free electrons' damping isn't calculated, but taken as 0.1 eV. The transitions between bands are smeared by 0.1 eV, and their lifetimes, which would smooth peaks and dips, are left out.", "A reflectance is a flat surface's at normal incidence, and the colour is that of its mirror reflection in daylight. They and ε are means over polarisations. The film is free-standing and has that mean ε, and the sunlight is AM1.5G. The sphere is far smaller than the wavelength, and a value for a range is a mean over photon energy.", "The lowest plasmon is taken as the first energy at which ε₁ rises through zero with an ε₂ under 2, or under 5 if that zero is sharp. The strongest peak of energy loss can lie far higher. Over 8 eV ε₁ often grazes zero, so the plasmon can be many eV wide, and another zero could have counted. Its energy hasn't been tested against measurement."], "structure": {"cell": {"a": 6.491, "b": 3.748, "c": 6.517, "beta": 109.49}, "sites": [["Sc", "1a", 0, 0, 0], ["Sc", "1f", 0, 0.5, 0.5], ["Mg", "1e", 0.5, 0.5, 0], ["Hf", "1g", 0.5, 0, 0.5], ["P", "2m", 0.2513, 0, 0.7464], ["P", "2n", 0.2517, 0.5, 0.2543]], "relaxed_in": "r²SCAN", "starting_structure": "a calculated one from the Alexandria database"}, "values": {"unscreened_plasma_energy_of_free_electrons_eV": 2.28, "least_unscreened_plasma_energy_over_polarisations_eV": 2.21, "polarisation_of_plasmon_and_onset": "none, as they are those of the mean ε", "lowest_plasmon_eV": 18.0, "interband_onset_eV": null, "reflectance_percent": {"450 nm": 39, "550 nm": 44, "633 nm": 42, "650 nm": 42}, "permittivity_at_633_nm": {"ε1": 9.8, "ε2": 14}, "interband_ε2": {"0.5 eV": 19, "0.75 eV": 6.4, "1 eV": 2.9, "1.25 eV": 10, "1.5 eV": 15, "2 eV": 14, "3 eV": 11, "5 eV": 9.6}, "colour_CIELAB": {"L*": 72, "a*": -4, "b*": 4, "C*": 6}, "sunlight_absorbed_by_an_opaque_piece_percent": 58, "daylight_through_a_10_nm_film_percent": 29, "width_of_hyperbolic_range_eV": 0.0, "absorption_of_a_small_sphere_in_water_um2_per_um3": {"400 to 700 nm": 13, "700 to 1350 nm": 3.5}, "mean_interband_ε2_from_800_to_2500_nm": 9.5}, "ground_state": {"method": "r²SCAN", "program": "dft", "energy_above_hull_meV_per_atom": 44, "magnetic_order": "none"}, "notes_on_the_results": {"notes": ["The free electrons' plasma energy is 2.28 eV (2.3 at 4° from a, 2.3 along b and 2.2 nearly perpendicular to the ab plane). The mean ε₁ first rises through zero at 0.74 eV, but with an ε₂ of 8.2 that is too damped to count as a plasmon. The lowest zero that is sharp, or has little loss, is the plasmon at 18.00 eV.", "Up to 8 eV, the mean ε₂ of the transitions between bands has local peaks of 15 at 2.3 eV and 13 at 4.2 eV. It is already over 1 at 0.3 eV, the lowest energy that is looked at, so no onset is given. A clear window, in which it stays under 1 just above the plasmon, is looked for only where the plasmon lies under 5 eV.", "At 633 nm, depending on the polarisation, the reflectance runs from 40 to 45%, a contrast of 6 points by the unrounded values.", "Between 0.5 and 5 eV, a small sphere of it in water absorbs with its most prominent peak at 0.78 eV, where its cross-section for each volume is 6.6 μm² per μm³ and ε is −0.77 + 8.0i for the polarisation that absorbs most. By 5 eV that cross-section has risen further, to 50. The sphere's plasmon needs ε₁ near −3.5 and a small ε₂.", "From 4.32 eV to 5.54 eV, ε₁ is negative for one polarisation and positive for another, and that is the widest of several such stretches. But to count as hyperbolic it has to be larger in size than ε₂ in both, and no such range is 0.05 eV wide. Within that stretch it comes nearest at 4.56 eV, where ε is −1.5 + 11i at 34° from c and 1.6 + 11i at 53° from a."]}, "run_times": {"this_property": ["r²SCAN single point with independent-particle optics (8 atoms, 384 k-points, 192-point k-mesh for the optics, 100 bands, k·p interpolation between the k-points): 67 s on 4 vCPUs (AMD EPYC)."]}}